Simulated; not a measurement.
{"formula": "Ba2Co2PaO6", "space_group": "R-3m", "property": "a calculation that gave no result", "of": {"calculation": "a fit to the energies of spin orders", "settings": {"transition": "Néel"}}, "method": {"name": "a fit to the energies of spin orders, for the crystal as relaxed in r²SCAN+U (U = 2.3 eV on Co)", "program": "The DFT code for the ground state"}, "notes": ["The remaining notes are on the crystal's structure and ground state.", "Few compounds of Pa have been made, so a missing competing phase is likelier than usual.", "In our tests on oxides, the gap in r²SCAN with a U missed measured ones by 0.5 eV on average, and was about as often too wide as too narrow.", "r²SCAN+U can choose the wrong magnetic order, or give one to a crystal that really has none."], "caution": "The crystal's structure or ground state is in some doubt; see the notes after the results.", "structure": {"cell": {"a": 6.154, "c": 16.856}, "sites": [["Ba", "6c", 0, 0, 0.2178], ["Co", "6c", 0, 0, 0.4309], ["Pa", "3a", 0, 0, 0], ["O", "18h", 0.1559, 0.8441, 0.0829]], "relaxed_in": "r²SCAN+U (U = 2.3 eV on Co)", "starting_structure": "a calculated one from the Alexandria database"}, "ground_state": {"method": "r²SCAN+U", "program": "dft", "energy_above_hull_meV_per_atom": 159, "magnetic_order": "antiferromagnetic"}, "notes_on_the_results": {"notes": ["The calculation in r²SCAN+U (U = 2.3 eV on Co) gave no ordering temperature. The couplings were to be fitted to the energies of collinear orders. 12 runs were made, in cells of up to 22 atoms, of which 5 are left out, for moments that changed their sizes or directions. The k-meshes have 24 to 64 points. That leaves too few to fix the couplings, so there are no values. Spins that turn over or change size with their order don't follow a Heisenberg model.", "The remaining notes are on the crystal's structure and ground state.", "The lowest calculated mixture of competing phases rests on the fitted energy of Co, with which that metal's compounds are usually off by 0.1 eV for each of its atoms, and seldom by over 0.3. Alloys and other metal-rich compounds of Co are left out in r²SCAN+U, and one of them might lower the mixture."]}, "run_times": {"this_calculation": ["r²SCAN+U single point, 12 runs (spin-polarised): from 25 s (11 atoms, 4×4×4 k-mesh) to 2.2 min (22 atoms, 32 k-points) on 4 vCPUs (Intel Xeon), summing to 16 min."]}}